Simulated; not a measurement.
{"formula": "ZnAl2Se2S2", "space_group": "C2", "property": "elastic stiffness", "method": {"name": "r²SCAN, from the stresses under strains of about 1% with the atoms relaxed, at 0 K", "program": "dft", "known_error": "In our tests of r²SCAN on semiconductors and insulators without moments, the bulk modulus was typically 6% from the measured one (167 crystals), and the shear modulus 4%, mostly too high (57)."}, "notes": ["The constants are the independent ones, in Voigt's notation, with x along a and y in the plane of a and b.", "The first three moduli are a polycrystal's, as Hill's means of Reuss's and Voigt's bounds, and they give the sound speeds and the Debye temperature. The hydrostatic bulk modulus is a single crystal's, in the limit of zero pressure. The minimum conductivity is Cahill's estimate of what vibrations alone would carry in the same solid fully disordered, at high temperature, and isn't the crystal's.", "An elastically stable crystal can still have unstable vibrations.", "The remaining notes are on the crystal's structure and ground state.", "The gap in r²SCAN is typically 20 to 30% too narrow, by our tests."], "caution": "The crystal's structure or ground state is in some doubt; see the notes after the results.", "structure": {"cell": {"a": 7.628, "b": 10.602, "c": 5.439, "beta": 134.18}, "sites": [["Zn", "2a", 0, 0, 0], ["Al", "2a", 0, 0.4998, 0], ["Al", "2b", 0, 0.7402, 0.5], ["Se", "4c", 0.2345, 0.3641, 0.4903], ["S", "4c", 0.2372, 0.624, 0.9884]], "relaxed_in": "r²SCAN", "starting_structure": "a calculated one from the Materials Project"}, "values": {"bulk_modulus_GPa": 48.4, "shear_modulus_GPa": 29.4, "young_modulus_GPa": 73.3, "poisson_ratio": 0.25, "elastically_stable": true, "elastic_constants_GPa": {"C11": 102, "C12": 38.5, "C13": 11.6, "C22": 74.0, "C23": 37.2, "C33": 86.6, "C44": 41.8, "C55": 18.5, "C66": 40.9, "C15": -1.9, "C25": -0.3, "C35": 0.4, "C46": 0.0}, "density_g_per_cm3": 3.59, "hydrostatic_bulk_modulus_GPa": 48.2, "bulk_modulus_bounds_GPa": [48.2, 48.5], "shear_modulus_bounds_GPa": [26.8, 31.9], "universal_anisotropy_index": 0.95, "bulk_over_shear_modulus": 1.65, "young_moduli_along_x_y_z_GPa": [80.4, 46.8, 67.2], "linear_compressibilities_along_x_y_z_per_TPa": [6.67, 5.98, 8.08], "longitudinal_sound_speed_km_per_s": 4.93, "transverse_sound_speed_km_per_s": 2.86, "mean_sound_speed_km_per_s": 3.17, "debye_temperature_K": 334, "minimum_lattice_thermal_conductivity_W_per_m_K": 0.74}, "ground_state": {"method": "r²SCAN", "program": "dft", "energy_above_hull_meV_per_atom": 9, "magnetic_order": "none"}, "notes_on_the_results": {"notes": ["The remaining notes are on the crystal's structure and ground state.", "Learned potentials relaxed some other structures of this formula and put them higher, and DFT didn't calculate them, so one may still be lower."]}, "run_times": {"this_property": ["r²SCAN relaxation in a fixed cell for the elastic constants, 6 runs (7 atoms, 128 k-points): from 9 s (4 steps) to 21 s (5 steps) on 16 vCPUs (AMD EPYC), summing to 97 s.", "r²SCAN relaxation in a fixed cell for the elastic constants, 3 runs (7 atoms, 128 k-points): from 34 s (4 steps) to 45 s (5 steps) on 4 vCPUs (AMD EPYC), summing to 1.9 min.", "Together these used 34 vCPU-minutes."]}}